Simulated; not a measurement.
{"formula": "Ti6GeSi2", "space_group": "P-62m", "property": "electric field gradients and quadrupole couplings", "method": {"name": "r²SCAN", "program": "dft", "known_error": "In our tests on 74 crystals, 83 quadrupole couplings of various elements lay typically 10% from the measured ones, and within 25% four times in five, though small ones can be far off."}, "notes": ["The gradients are for atoms at rest. Vzz is the tensor's principal value of largest size. A coupling is the size of eQVzz/h, for the isotope's tabulated quadrupole moment Q (Stone, IAEA, INDC(NDS)-0833, 2021). A site's number counts its element's sites in the structure's order."], "caution": "Some of these results are doubtful; see the notes after them.", "structure": {"cell": {"a": 6.899, "c": 3.462}, "sites": [["Ti", "3f", 0.406, 0, 0], ["Ti", "3g", 0.7363, 0, 0.5], ["Ge", "1a", 0, 0, 0], ["Si", "2d", "1/3", "2/3", 0.5]], "relaxed_in": "r²SCAN", "starting_structure": "a calculated one from the Open Quantum Materials Database"}, "values": {"sites": {"Ti1": {"Vzz_1e21_V_per_m2": 1.93, "asymmetry": 0.13, "Vzz_axis": "at right angles to c", "isotope": "49Ti", "quadrupole_coupling_size_MHz": 11.5, "highest_NQR_line_MHz": 2.47}, "Ti2": {"Vzz_1e21_V_per_m2": -1.58, "asymmetry": 0.37, "Vzz_axis": "at right angles to c", "isotope": "49Ti", "quadrupole_coupling_size_MHz": 9.42, "highest_NQR_line_MHz": 1.99}, "Ge": {"Vzz_1e21_V_per_m2": -3.54, "asymmetry": 0.0, "isotope": "73Ge", "quadrupole_coupling_size_MHz": 16.8, "highest_NQR_line_MHz": 2.79}, "Si": {"Vzz_1e21_V_per_m2": 3.36, "asymmetry": 0.0}}}, "ground_state": {"method": "r²SCAN", "program": "dft", "energy_above_hull_meV_per_atom": 25, "magnetic_order": "none"}, "notes_on_the_results": {"notes": ["At Ge and Si, a coarser mesh of k-points may change the gradient by up to a quarter, or by 0.04 × 10²¹ V/m² where it is small."]}, "run_times": {"this_property": ["r²SCAN single point with electric field gradients (9 atoms, 3,456 k-points): 15 s on 16 vCPUs (AMD EPYC).", "r²SCAN single point with electric field gradients (9 atoms, 1,458 k-points): 30 s on 4 vCPUs (AMD EPYC).", "Together these used 6.0 vCPU-minutes."]}}